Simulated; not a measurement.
{"formula": "K7Fe5S10", "space_group": "C2/c", "property": "relaxed structure and formation energy", "method": {"name": "r²SCAN+rVV10", "program": "dft"}, "notes": ["A learned potential took the relaxation's first steps, and DFT finished it. No distortion of lower symmetry was looked for, except any that an order of spins or orbitals brings, so the crystal may be unstable against one.", "The hull is built from a list of measured and predicted phases of these elements, in the same method. Most of those were relaxed by a learned potential and then loosely by DFT, which in a few left the potential's cell as it was.", "In our tests the cohesive energies of 22 transition metals missed by 0.4 eV per atom on average, and a compound carries its elements' errors in proportion.", "A label such as K1 counts that element's sites, in the structure's order.", "The formation energy is relative to bcc K, ferromagnetic bcc Fe and orthorhombic S₈.", "Our list of phases has no other structure of this formula, so none was compared.", "r²SCAN's large moments can open a gap in a chalcogenide or pnictide of Fe, Co or Ni that is really a metal, as FeSe is, though a real gap may also be over twice as wide.", "r²SCAN+rVV10 can choose the wrong magnetic order, or give one to a crystal that really has none."], "values": {"formation_energy_eV_per_atom": -1.105, "energy_above_hull_meV_per_atom": 4, "cohesive_energy_eV_per_atom": 3.92, "band_gap_eV": 0.99, "gap_is_direct": true, "least_direct_gap_eV": 0.99, "density_g_per_cm3": 2.64, "volume_Å3_per_atom": 24.97, "magnetic_order": "antiferromagnetic", "kind_of_order_is_decided_in_this_method": true, "net_moment_μB_per_formula_unit": 0.0, "dimensions_of_bonding": 3, "is_polar": false, "nearest_neighbours_Å": {"Fe–S": 2.24, "K–S": 3.05}, "neighbours": {"K1": "6 S (2 at 3.34, 2 at 3.43 and 2 at 3.44 Å)", "K2": "7 S at 3.07 to 3.66 Å", "K3": "6 S at 3.05 to 3.33 Å [KS₆ octahedron, angles 74 to 102°]", "K4": "7 S at 3.15 to 3.73 Å, 1 K at 3.67 Å and 4 Fe at 3.72 to 3.93 Å [1 more S at 4.44 Å]", "Fe1, Fe2 and Fe3": "4 S at 2.24 to 2.33 Å and 2 Fe at 2.76 to 2.81 Å [FeS₄ tetrahedron, angles 99 to 118°]", "S1 and S3": "2 Fe at 2.24 to 2.27 Å (75 to 77° apart) and 4 K at 3.07 to 3.44 Å", "S2, S4 and S5": "2 Fe at 2.27 to 2.33 Å (74 to 75° apart) and 5 K at 3.05 to 3.73 Å"}, "shortest_distances_of_other_pairs_Å": {"K–K": 3.62, "K–Fe": 3.62}, "lowest_mixture_of_other_formulas": [{"formula": "K3Fe2S4", "space_group": "Pnma", "share_of_atoms": 0.818, "formation_energy_eV_per_atom": -1.126, "structure_is_from": "the Materials Project"}, {"formula": "KFeS2", "space_group": "C2/c", "share_of_atoms": 0.182, "formation_energy_eV_per_atom": -1.032, "structure_is_from": "the Materials Project"}], "energy_above_that_mixture_meV_per_atom": 4}, "structure": {"cell": {"a": 27.562, "b": 11.42, "c": 7.148, "beta": 102.36}, "sites": [["K", "4e", 0, 0.1076, 0.25], ["K", "8f", 0.0765, 0.3969, 0.4346], ["K", "8f", 0.1462, 0.0241, 0.5045], ["K", "8f", 0.2204, 0.3884, 0.543], ["Fe", "4e", 0, 0.7622, 0.25], ["Fe", "8f", 0.0994, 0.2722, 0.9388], ["Fe", "8f", 0.2019, 0.2795, 0.0134], ["S", "8f", 0.031, 0.3483, 0.0116], ["S", "8f", 0.0671, 0.131, 0.7111], ["S", "8f", 0.1482, 0.4044, 0.8296], ["S", "8f", 0.1534, 0.2139, 0.2122], ["S", "8f", 0.227, 0.1346, 0.8257]], "relaxed_in": "r²SCAN+rVV10", "before_relaxation": {"source": "a calculated one from the Materials Project", "space_group": "C2/c", "cell": {"a": 27.632, "b": 11.598, "c": 7.299, "beta": 103.08}, "sites": [["K", "4e", 0, 0.1069, 0.25], ["K", "8f", 0.0753, 0.4026, 0.4328], ["K", "8f", 0.146, 0.0279, 0.5124], ["K", "8f", 0.2182, 0.3907, 0.5385], ["Fe", "4e", 0, 0.7634, 0.25], ["Fe", "8f", 0.1007, 0.2669, 0.9394], ["Fe", "8f", 0.1994, 0.2746, 0.0087], ["S", "8f", 0.0322, 0.3393, 0.0093], ["S", "8f", 0.0663, 0.1303, 0.7181], ["S", "8f", 0.1471, 0.4001, 0.8275], ["S", "8f", 0.1534, 0.2149, 0.2111], ["S", "8f", 0.2297, 0.1392, 0.8352]]}}, "notes_on_the_results": {"notes": ["Through its 4 S, each Fe shares edges with 2 Fe. That count leaves out K.", "The relaxed crystal is itself among the listed phases, one from the Materials Project, and the Materials Project or the COD lists a sample in its space group.", "In its magnetic order, a distortion shifts atoms by up to 0.08 Å, which is averaged out in the structure that is given. Before that averaging, half of Fe2 has 4 S (1 at 2.21, 2 at 2.27 and 1 at 2.30 Å) and half has 4 S at 2.26 to 2.36 Å; Fe1 has 4 S (1 at 2.25, 2 at 2.28 and 1 at 2.29 Å).", "The band gap is direct, at Γ. The valence bands are as high at the zone-boundary point k = (0.5, 0.5, 0), to within 0.01 eV. Here k is in the reciprocal axes of the conventional cell."], "on_the_method": {"known_error": "On compounds with a large volume per atom in our tests, it missed measured formation enthalpies by 0.06 eV per atom and volumes by 1.7% on average. Its competing phases and elements may have used any of our builds. Put on one zero, their energies agreed within 0.13 meV per atom in nine of ten, but about one magnetic run in fifty ended in another state."}}, "run_times": {"relaxation_and_ground_state": ["The learned potential PET-OMat, first guess at the structure, which DFT may not use (44 atoms): 12 s on 4 vCPUs (AMD EPYC).", "r²SCAN+rVV10 single point, 93 runs: from 10 s (44 atoms, 12 k-points, light settings) to 2.3 min (44 atoms, 12 k-points, spin-polarised, light settings) on 16 vCPUs, summing to 59 min.", "r²SCAN+rVV10 relaxation, 10 runs (spin-polarised): from 55 s to 4.5 min (both of those: 44 atoms, 18 k-points, 6 steps) on 16 vCPUs, summing to 18 min.", "r²SCAN+rVV10 single point with band energies, 2 runs (44 atoms, 40 k-points, spin-polarised): 2.7 min (bands at 52 k-points) and 6.8 min (bands at 88 k-points) on 16 vCPUs (AMD EPYC).", "Together these used 23 vCPU-hours."]}}